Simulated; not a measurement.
{"formula": "AgBiP2Se6", "space_group": "R-3", "property": "the gap and the moments in HISS, a hybrid with two range separations", "method": {"name": "a middle-range hybrid, starting from the crystal as relaxed in r²SCAN+rVV10", "program": "dft", "run_in": "HISS", "in_general": "HISS has exact exchange only at middle range (Lucero et al., 2012). Spin–orbit coupling and zero-point motion are left out. Allowing for those, in our tests it usually beat HSE06 in main-group semiconductors above 1.5 eV (tetrahedral ones mostly within 0.3), copper and silver halides, and wide-gap ionic crystals, though there it stays too narrow. Narrower gaps were too wide, and transition-metal oxides' by up to 3 eV. The DFT code gives the levels and the moments, and our own scripts find the band edges among them.", "caveats": ["Spin–orbit coupling, which is left out, may narrow this gap. In our tests on 266 insulators with bismuth, pooled over methods from PBE and r²SCAN to hybrids and G₀W₀, it took 0.45 eV off the gap in the median, and up to 1.7.", "The authors of HISS fitted its three parameters partly to the band gaps of a small set of solids, and this crystal may have been among them."]}, "notes": ["The DFT code calculated the crystal as relaxed in r²SCAN+rVV10, with no atom moved, in HISS, which has exact exchange only at middle range, on PBE: at most 36%, where two electrons are 0.8 Å apart, and none where they meet or are far apart."], "structure": {"cell": {"a": 6.665, "c": 40.044}, "sites": [["Ag", "6c", 0, 0, 0.0932], ["Bi", "6c", 0, 0, 0.4125], ["P", "6c", 0, 0, 0.2223], ["P", "6c", 0, 0, 0.2789], ["Se", "18f", 0.0009, 0.3746, 0.6274], ["Se", "18f", 0.0113, 0.6475, 0.8716]], "relaxed_in": "r²SCAN+rVV10", "starting_structure": "a measured one from the Crystallography Open Database"}, "values": {"band_gap_by_HISS_in_eV": 2.35, "excess_of_the_least_direct_gap_over_the_band_gap_by_HISS_in_eV": 0}, "notes_on_the_results": {"notes": ["Band gap (HISS): 2.35 eV, direct, at Γ. Spin–orbit coupling, which is left out, may narrow this gap. In our tests on 266 insulators with bismuth, pooled over methods from PBE and r²SCAN to hybrids and G₀W₀, it took 0.45 eV off the gap in the median, and up to 1.7. r²SCAN+rVV10's own gap is 1.64 eV, from a point near k = (0.03, 0.13, 0) to Γ, and its least direct gap is 1.67 eV. Here k is in the reciprocal axes of the conventional cell."]}, "run_times": {"this_calculation": ["HISS single point with band energies (20 atoms, 25 k-points, bands at 6 k-points): 4.4 min on 16 vCPUs (AMD EPYC)."]}}